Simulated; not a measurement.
{"formula": "AgGeTaO5", "space_group": "C2/c", "property": "surface energy and band edges", "of": {"face": "(1 1 0)", "termination": "O, with AgGe at 0.23 Å beneath it as cut"}, "method": {"name": "r²SCAN on a slab, with HSE06 for the band edges that are marked so", "program": "dft", "known_error": "In our tests on ten faces, ionisation energies were on average 0.4 eV off in HSE06 and 0.8 in r²SCAN, and up to 1.1 and 1.7 too low (MgO), and seven faces' affinities 0.3 and 0.4 eV off on average, and up to 0.9 and 1.2; the surface energy is untested."}, "notes": ["The band edges are the crystal's own, and leave out the face's states in the gap.", "The cut breaks 9.8 Ag–O (2.54 to 2.55 Å) and 4.9 Ge–O (1.75 Å) bonds per nm², for the two new faces together.", "The slab is bare and stoichiometric. A learned potential (PET-OMat) chose its cut and starting positions, from which r²SCAN relaxed it, with its middle held. A reconstruction may have been missed.", "The values leave out spin–orbit coupling.", "The remaining notes are on the crystal's structure and ground state.", "r²SCAN puts Cu's and Ag's filled d levels too high, so such a compound's gap is typically 0.8 to 1.5 eV too narrow, and can close."], "caution": "Some of these results are doubtful; see the notes after them.", "values": {"surface_energy_J_per_m2": 0.93, "ionisation_energy_eV": 6.62, "electron_affinity_eV": 3.91, "ionisation_energy_hse06_eV": 7.55, "electron_affinity_hse06_eV": 3.59, "gap_at_face_eV": 2.58, "empty_surface_states_below_conduction_bottom_eV": 0.13, "tensile_surface_stress_averaged_over_directions_N_per_m": -0.8, "outer_atoms_move_out_from_slab_middle_A": {"O": -0.12}}, "structure": {"cell": {"a": 6.909, "b": 9.01, "c": 7.466, "beta": 115.14}, "sites": [["Ag", "4e", 0, 0.3285, 0.25], ["Ge", "4e", 0, 0.6841, 0.25], ["Ta", "4a", 0, 0, 0], ["O", "4e", 0, 0.0629, 0.25], ["O", "8f", 0.0953, 0.2036, 0.6129], ["O", "8f", 0.199, 0.4345, 0.9091]], "relaxed_in": "r²SCAN", "starting_structure": "a calculated one from the Open Quantum Materials Database", "slab": {"atoms": 64, "thickness_A": 20.6, "surface_cell": {"a": 5.68, "b": 7.47, "gamma": 105.0}}}, "ground_state": {"method": "r²SCAN", "program": "dft", "energy_above_hull_meV_per_atom": 9, "magnetic_order": "none"}, "notes_on_the_results": {"notes": ["Relaxing forms new Ge–O bonds of 1.86 Å in place of severed ones.", "The surface stress isn't converged with thickness: a thinner slab gives -1.2 N/m.", "Another cut of this face, which the learned potential puts about as low or lower, wasn't calculated to the end or failed a check."]}, "run_times": {"this_property": ["The learned potential PET-OMat, first guess at the structure, which DFT may not use (16 atoms): 11 s on 4 vCPUs (AMD EPYC).", "The learned potential PET-OMat, screening and relaxations of candidate slabs, 3 runs (at most 128 atoms): from 3.6 min (1 face) to 19 min (15 faces) on 16 vCPUs (AMD EPYC), summing to 28 min.", "r²SCAN relaxation in a fixed cell, 8 runs (cell with vacuum): from 26 s (48 atoms, 9 k-points, 8 steps) to 3.6 min (96 atoms, 20 k-points, 5 steps) on 16 vCPUs (AMD EPYC), summing to 10 min.", "r²SCAN single point, 16 runs: from 8 s (32 atoms, 30 k-points) to 5.6 min (128 atoms, 35 k-points, cell with vacuum) on 16 vCPUs (AMD EPYC), summing to 19 min.", "r²SCAN single point, 3 runs: from 14 s (16 atoms, 60 k-points) to 21 s (32 atoms, 36 k-points) on 4 vCPUs (AMD EPYC), summing to 50 s.", "r²SCAN single point with band energies, 3 runs (cell with vacuum): from 53 s to 2.1 min (both of those: 64 atoms, 12 k-points, bands at 29 k-points) on 16 vCPUs, summing to 4.8 min.", "r²SCAN single point with band energies, 2 runs (16 atoms, 45 k-points, bands at 1 k-point): 9 to 11 s each on 4 vCPUs (AMD EPYC).", "HSE06 single point with band energies (16 atoms, 45 k-points, bands at 2 k-points): 15 s on 16 vCPUs (AMD EPYC).", "HSE06 single point, 2 runs (cell with vacuum): 67 s (48 atoms, 6 k-points) and 78 s (64 atoms, 4 k-points) on 16 vCPUs (AMD EPYC).", "Together these used 17 vCPU-hours.", "These runs were for 5 cuts of its faces together."]}}